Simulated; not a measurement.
{"formula": "KBeInF6", "space_group": "P2_1/m", "property": "spin–orbit splittings at the band edges", "method": {"name": "r²SCAN with spin–orbit coupling", "program": "dft", "known_error": "In our tests on 11 semiconductors with no atom heavier than tellurium, r²SCAN's split-off energies were typically 5% under the measured ones (in Carrier and Wei, arXiv:cond-mat/0403409), while its gaps are usually too narrow, and its spin splittings have had only one test against measurement (Sakano et al., arXiv:1205.3005)."}, "notes": ["The bands, and so the gap, were made self-consistent with spin–orbit coupling, with no atom moved.", "The crystal has an inversion, which with time reversal keeps every level twofold, so no band's spins are split.", "Coordinates of k are in the reciprocal axes of the conventional cell.", "The remaining notes are on the crystal's structure and ground state.", "The gap of a halide in r²SCAN is typically 25 to 35% too narrow, by our tests."], "structure": {"cell": {"a": 6.401, "b": 5.564, "c": 6.676, "beta": 112.72}, "sites": [["K", "2e", 0.0611, 0.25, 0.203], ["Be", "2e", 0.764, 0.25, 0.5384], ["In", "2e", 0.3956, 0.25, 0.8235], ["F", "2e", 0.5449, 0.25, 0.5787], ["F", "2e", 0.9756, 0.25, 0.7514], ["F", "4f", 0.2258, 0.5253, 0.5989], ["F", "4f", 0.3274, 0.0024, 0.0403]], "relaxed_in": "r²SCAN", "starting_structure": "a guess, made by putting other elements into another crystal's structure, and relaxing or resizing it with learned potentials"}, "values": {"r²SCAN_gap_without_the_coupling_eV": 5.97, "r²SCAN_gap_with_the_coupling_eV": 5.98, "valence_top_at": "zone-boundary point k = (0.5, 0, −0.5)", "conduction_bottom_at": "Γ", "valence_spin_splitting_meV": 0, "valence_spin_splitting_coefficient_α_eV_Å": 0, "conduction_spin_splitting_meV": 0, "conduction_spin_splitting_coefficient_α_eV_Å": 0}, "ground_state": {"method": "r²SCAN", "program": "dft", "energy_above_hull_meV_per_atom": 0, "magnetic_order": "none"}, "notes_on_the_results": {"notes": ["Without the coupling, neither edge is a threefold level that lies clear of the other bands, so no split-off energy is given."]}, "run_times": {"this_property": ["r²SCAN+SOC single point with band energies (18 atoms, 40 k-points, with a search for the band edges over many further k-points): 12 s on 16 vCPUs (Intel Xeon)."]}}